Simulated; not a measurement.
{"formula": "Ti2TaMn2", "space_group": "Cmcm", "property": "relaxed structure and formation energy", "method": {"name": "r²SCAN", "program": "dft", "known_error": "On magnetic metals in our tests, it missed measured formation enthalpies by 0.08 eV per atom and volumes by 2% on average. Its competing phases and elements may have used any of our builds. Put on one zero, their energies agreed within 0.13 meV per atom in nine of ten, but about one magnetic run in fifty ended in another state."}, "notes": ["A learned potential took the relaxation's first steps, and DFT finished it. No distortion of lower symmetry was looked for, except any that an order of spins or orbitals brings, so the crystal may be unstable against one.", "The values with spin–orbit coupling rest on a further run, with no atom moved and the spins started along c. All the others leave it out.", "The hull is built from a list of measured and predicted phases of these elements, in the same method. Most of those were relaxed by a learned potential and then loosely by DFT, which in a few left the potential's cell as it was.", "In our tests the cohesive energies of 22 transition metals missed by 0.4 eV per atom on average, and a compound carries its elements' errors in proportion.", "The states at the Fermi level are averaged over about 0.1 eV.", "A label such as Ti1 counts that element's sites, in the structure's order.", "The formation energy is relative to ω-Ti (lower in r²SCAN than its usual form), bcc Ta and antiferromagnetic δ-Mn (lower in r²SCAN than its usual form).", "Our list of phases has no other structure of this formula, so none was compared.", "r²SCAN can give a metal moments that are too large, or that the real one lacks, and can choose the wrong order."], "caution": "Some of these results are doubtful; see the notes after them.", "structure": {"cell": {"a": 3.029, "b": 21.444, "c": 4.38}, "sites": [["Ti", "4c", 0, 0.0471, 0.25], ["Ti", "4c", 0, 0.2366, 0.25], ["Ta", "4c", 0, 0.8572, 0.25], ["Mn", "4c", 0, 0.4521, 0.25], ["Mn", "4c", 0, 0.6459, 0.25]], "relaxed_in": "r²SCAN", "before_relaxation": {"source": "a calculated one from the Alexandria database", "space_group": "Cmcm", "cell": {"a": 3.04, "b": 21.536, "c": 4.385}, "sites": [["Ti", "4c", 0, 0.0469, 0.25], ["Ti", "4c", 0, 0.2377, 0.25], ["Ta", "4c", 0, 0.8571, 0.25], ["Mn", "4c", 0, 0.452, 0.25], ["Mn", "4c", 0, 0.6465, 0.25]]}}, "values": {"formation_energy_eV_per_atom": -0.082, "energy_above_hull_meV_per_atom": 22, "cohesive_energy_eV_per_atom": 4.84, "band_gap_eV": 0.0, "states_at_fermi_level_per_eV_per_atom": 0.54, "unenhanced_sommerfeld_coefficient_mJ_per_K2_per_mol_of_atoms": 1.27, "density_g_per_cm3": 9.02, "volume_Å3_per_atom": 14.23, "magnetic_order": "ferromagnetic", "kind_of_order_is_decided_in_this_method": false, "net_moment_μB_per_formula_unit": 0.25, "formation_energy_with_spin_orbit_eV_per_atom": -0.088, "band_gap_with_spin_orbit_eV": 0.0, "states_at_fermi_level_with_spin_orbit_per_eV_per_atom": 0.55, "dimensions_of_bonding": 3, "is_polar": false, "nearest_neighbours_Å": {"Ti–Mn": 2.47, "Ta–Mn": 2.54}, "neighbours": {"Ti1": "8 Mn (2 at 2.54, 2 at 2.60 and 4 at 2.66 Å), 4 Ti (2 at 2.98 and 2 at 3.03 Å) and 2 Ta at 3.00 Å", "Ti2": "2 Mn at 2.47 Å (76° apart), 6 Ti (4 at 2.72 and 2 at 3.03 Å) and 4 Ta (2 at 2.97 and 2 at 3.00 Å)", "Ta": "6 Mn (2 at 2.54 and 4 at 2.66 Å), 6 Ti (2 at 2.97 and 4 at 3.00 Å) and 2 Ta at 3.03 Å", "Mn1": "2 Ta at 2.54 Å, 6 Ti (2 at 2.54 and 4 at 2.66 Å) and 6 Mn (2 at 3.00 and 4 at 3.03 Å)", "Mn2": "4 Ti (2 at 2.47 and 2 at 2.60 Å), 4 Ta at 2.66 Å and 4 Mn at 3.03 Å"}, "lowest_mixture_of_other_formulas": [{"formula": "TiTa5Mn6", "space_group": "Cmmm", "share_of_atoms": 0.48, "formation_energy_eV_per_atom": -0.135, "structure_is_from": "Alexandria"}, {"formula": "TiMn", "space_group": "Pm-3m", "share_of_atoms": 0.32, "formation_energy_eV_per_atom": -0.124, "structure_is_by_analogy": true}, {"formula": "Ti", "share_of_atoms": 0.2}], "energy_above_that_mixture_meV_per_atom": 22}, "notes_on_the_results": {"notes": ["The relaxed crystal is itself among the listed phases, one from Alexandria.", "The magnetic order is undecided, since the lowest states are too close to rank with confidence."]}, "run_times": {"relaxation_and_ground_state": ["The learned potential PET-OMat, first guess at the structure, which DFT may not use (10 atoms): 8 s on 4 vCPUs (Intel Xeon).", "r²SCAN single point, 12 runs (10 atoms): from 18 s (80 k-points, spin-polarised) to 57 s (336 k-points, spin-polarised, light settings) on 4 vCPUs, summing to 7.5 min.", "r²SCAN single point, 24 runs (spin-polarised): from 10 s (10 atoms, 384 k-points, light settings) to 53 s (20 atoms, 168 k-points, light settings) on 16 vCPUs, summing to 11 min.", "r²SCAN relaxation, 4 runs: from 13 s (10 atoms, 384 k-points, 6 steps) to 57 s (20 atoms, 360 k-points, spin-polarised, 4 steps) on 16 vCPUs, summing to 2.4 min.", "r²SCAN single point, 11 runs (spin-polarised, light settings): from 31 s (10 atoms, 336 k-points) to 4.8 min (20 atoms, 168 k-points) on 16 vCPUs, summing to 31 min.", "r²SCAN single point (20 atoms, 168 k-points, spin-polarised, light settings): 8.2 min on 32 vCPUs (AMD EPYC).", "r²SCAN single point with band energies (10 atoms, 720 k-points, bands at 346 k-points, spin-polarised): 27 s on 16 vCPUs (AMD EPYC).", "r²SCAN single point with density of states (10 atoms, 200 k-points, 1,600-point k-mesh for the density of states, spin-polarised): 26 s on 16 vCPUs (AMD EPYC).", "r²SCAN+SOC single point with density of states (10 atoms, 200 k-points, 1,600-point k-mesh for the density of states): 64 s on 16 vCPUs (AMD EPYC).", "Together these used 17 vCPU-hours."]}}